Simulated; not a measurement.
{"material": "C2/m Ni₃Sn₄(001) on R32 Ni₃Se₂(10-11)", "family": "joints between two conductors", "design": {"substrate": "Ni3Se2", "film": "Ni3Sn4", "fit": 1}, "method": "One abrupt interface between two stoichiometric slabs in vacuum, at 0 K, with the film strained to the substrate. Indices are on the axes of each space group's standard setting. Each crystal was relaxed beforehand in r²SCAN+rVV10 in VASP. The learned potential PET-MAD ranked its faces and endings, and with D3 chose the arrangement, and but for magnetic metals and some other magnets set the film's thinning and inner displacements and each slab's far face, which DFT holds as they are. r²SCAN+rVV10 in our DFT code (PAW, 480 eV, dipole correction) relaxed up to 6 Å on each side of the interface, and the same atoms of each slab alone, for up to three pairs of endings. The values are those of the pair with the highest work of separation less the cost of its two cuts, which is the potential's less what the bare slabs gain in DFT.", "check_against_measurements": {"summary": "The works were compared with published values for 30 pairs. The 6 pairs of solid elements, whose values rest on estimated surface energies, were 0.27 J/m² off (root mean square), but the 24 of a metal on a carbide, nitride or boride, mostly measured as liquid drops and then raised by 28% (the median by which the solid metals' calculated surface energies exceed their liquids' measured surface tensions), were 1.3 J/m² too high on average, and their differences hardly beat predicting none (1.15 against 1.26 J/m²). The work functions of 41 faces, nearly all of elements, were 0.31 eV off, and 0.11 eV too low on average. Works between other compounds, and the distance, are unchecked. About a fifth of the library was added after this comparison: most of its magnets, ordered alloys and semimetals, every crystal of over 24 atoms, and those with Pr, Nd or a noble gas.", "properties": {"work of separation": {"bar": "missed, with an error in a change of 1.18 J/m², against a bar of 0.45 and 1.44 for predicting no change", "least_change_taken_as_resolved": "1.45 J/m²"}, "contact potential": {"bar": "missed, with an error in a change of 0.41 eV, against a bar of 0.30 and 0.82 for predicting no change", "least_change_taken_as_resolved": "0.45 eV"}}}, "warnings": ["Nothing tests how far the two crystals would react in time, or whether this interface could be grown. Other faces, endings or oxygen contents can give very different values."], "substrate": {"formula": "Ni3Se2", "space_group": "R32", "lattice_lengths_A": [5.96, 5.96, 7.173], "face": "(10-11)", "cells_in_the_ending": 1, "outer_planes_before_relaxing": "NiSe, Ni at 1.1 Å, NiSe at 2.1 Å", "on_the_relaxed_bare_face": "each element's outermost atom lies at a depth of 0.0 Å for Se and 0.3 Å for Ni", "bare_work_function_eV": 4.63}, "film": {"formula": "Ni3Sn4", "space_group": "C2/m", "lattice_lengths_A": [12.135, 4.041, 5.201], "face": "(001)", "cells_in_the_ending": 1, "outer_planes_before_relaxing": "NiSn, Sn at 0.7 Å, Ni at 1.7 Å, Sn at 2.6 Å", "on_the_relaxed_bare_face": "each element's outermost atom lies at a depth of 0.0 Å for Sn and 0.1 Å for Ni", "note": "The lattice lengths are the unstrained crystal's, and the bare levels the strained film's.", "bare_work_function_eV": 4.45}, "fit": "3 cells of Ni₃Sn₄(001) on 4 of Ni₃Se₂(10-11), with [130] along [1-10-1], in 70.2 Å² and 123 atoms; the film is strained by −1.8% and −2.8% in the plane and +2.4% along its normal", "values": {"work_of_separation_J_per_m2": 1.34, "shortest_distance_across_A": 2.35, "contact_potential_eV": -0.18}, "standard_errors": {}, "definitions": {"work_of_separation_J_per_m2": "The energy to part the interface into two relaxed slabs, with the film still strained.", "shortest_distance_across_A": "The shortest distance between an atom of the substrate and one of the film.", "contact_potential_eV": "The film's work function less the substrate's, on the bare faces that join."}, "search": ["the learned potential PET-MAD, with D3's dispersion, relaxed 32 placings, and has a work of separation of 1.50 J/m² for this one", "Ni₃Se₂ ends, before relaxing and in one cell of its face, in NiSe, Ni at 1.1 Å, NiSe at 2.1 Å", "Ni₃Sn₄ ends, before relaxing and in one cell of its face, in NiSn, Sn at 0.7 Å, Ni at 1.7 Å, Sn at 2.6 Å"], "other_endings": [], "bonding": "shortest distance across 2.35 Å (Ni–Se, the film's atom first); contacts within 1.17 times their covalent radii and 0.7 Å of both atoms' shortest: Ni–Se 2.8 per nm² at 2.35–2.37 Å, Ni–Ni 5.7 per nm² at 2.49–2.87 Å, Sn–Ni 11.4 per nm² at 2.51–3.04 Å, Sn–Se 2.8 per nm² at 2.83–3.01 Å", "structure": {"cell_A": [[8.38, 0.0, 0.0], [-0.097, 8.379, 0.0], [0.0, 0.0, 40.32]], "symbols": "Se Ni Ni Ni Se Se Ni Ni Ni Se Se Ni Ni Ni Se Se Ni Ni Ni Se Se Ni Ni Ni Se Se Ni Ni Ni Se Se Ni Ni Ni Se Se Ni Ni Ni Se Se Ni Ni Ni Se Se Ni Ni Ni Se Se Ni Ni Ni Se Se Ni Ni Ni Se Ni Sn Sn Ni Sn Sn Ni Ni Sn Sn Ni Sn Sn Ni Ni Sn Sn Ni Sn Sn Ni Ni Sn Sn Ni Sn Sn Ni Ni Sn Sn Ni Sn Sn Ni Ni Sn Sn Ni Sn Sn Ni Ni Sn Sn Ni Sn Sn Ni Ni Sn Sn Ni Sn Sn Ni Ni Sn Sn Ni Sn Sn Ni", "substrate_atoms": 60, "positions_from_the_learned_potential_A": [[0.95, 0.86, 7.06], [4.2, 2.94, 7.37], [3.05, 0.89, 8.21], [0.93, 4.16, 9.3], [2.98, 3.0, 9.33], [1.02, 1.04, 11.35], [4.1, 3.1, 11.38], [3.09, 0.99, 12.42], [0.95, 4.1, 13.42], [3.04, 3.05, 13.51], [1.04, 1.01, 15.65], [4.2, 3.11, 15.56], [3.19, 1.02, 16.79], [0.83, 8.27, 17.79], [3.2, 3.19, 17.66], [0.9, 5.05, 7.06], [4.15, 7.13, 7.37], [3.0, 5.08, 8.21], [0.88, 8.35, 9.3], [2.93, 7.19, 9.33], [0.97, 5.23, 11.35], [4.05, 7.29, 11.38], [3.04, 5.18, 12.42], [0.91, 8.36, 13.49], [2.99, 7.28, 13.5], [1.02, 5.22, 15.43], [4.08, 7.34, 15.61], [3.09, 5.2, 16.53], [1.02, 4.03, 17.49], [2.88, 7.24, 17.61], [5.14, 0.86, 7.06], [0.01, 2.94, 7.37], [7.24, 0.89, 8.21], [5.12, 4.16, 9.3], [7.17, 3.0, 9.33], [5.21, 1.04, 11.35], [8.29, 3.1, 11.38], [7.28, 0.99, 12.42], [5.13, 4.15, 13.44], [7.19, 3.05, 13.47], [5.24, 1.03, 15.61], [8.29, 3.02, 15.48], [7.17, 0.94, 16.93], [4.97, 8.18, 18.4], [7.26, 3.17, 17.57], [5.09, 5.05, 7.06], [-0.04, 7.13, 7.37], [7.19, 5.08, 8.21], [5.07, 8.35, 9.3], [7.12, 7.19, 9.33], [5.16, 5.23, 11.35], [8.24, 7.29, 11.38], [7.23, 5.18, 12.42], [5.09, 8.36, 13.49], [7.18, 7.27, 13.5], [5.17, 5.27, 15.48], [8.29, 7.31, 15.56], [7.29, 5.16, 16.42], [5.24, 4.42, 17.86], [7.12, 7.08, 17.61], [2.75, 4.79, 33.12], [2.52, 2.25, 33.26], [5.85, 1.72, 32.75], [4.25, 3.3, 31.66], [2.59, 4.94, 30.65], [3.16, 1.62, 30.09], [5.74, 1.83, 29.94], [4.62, 0.17, 28.27], [1.6, 3.16, 28.15], [4.92, 2.65, 27.5], [3.29, 4.27, 26.54], [4.51, 0.31, 25.58], [2.21, 2.59, 24.93], [4.81, 2.78, 24.81], [3.7, 1.11, 23.16], [6.25, 1.32, 23.0], [3.97, 3.56, 22.39], [2.34, 5.25, 21.42], [3.57, 1.17, 20.25], [1.22, 3.53, 19.92], [3.85, 3.66, 19.87], [-0.01, 2.0, 33.12], [8.04, 7.84, 33.26], [3.0, 7.31, 32.75], [1.49, 0.51, 31.66], [8.21, 2.14, 30.65], [0.3, 7.2, 30.09], [2.88, 7.41, 29.94], [1.76, 5.76, 28.27], [7.21, 0.37, 28.15], [2.06, 8.23, 27.5], [0.53, 1.48, 26.54], [1.66, 5.9, 25.58], [7.74, 8.17, 24.93], [1.95, 8.37, 24.81], [0.84, 6.72, 23.16], [3.43, 6.94, 22.99], [1.24, 0.81, 22.45], [7.93, 2.44, 21.47], [0.74, 6.82, 20.36], [6.94, 0.86, 19.75], [1.06, 0.94, 19.97], [5.51, 7.59, 33.12], [5.28, 5.04, 33.26], [0.23, 4.51, 32.75], [7.01, 6.1, 31.66], [5.36, 7.73, 30.65], [5.92, 4.41, 30.09], [0.12, 4.62, 29.94], [7.38, 2.97, 28.27], [4.36, 5.96, 28.15], [7.68, 5.44, 27.5], [6.05, 7.07, 26.54], [7.28, 3.1, 25.58], [4.97, 5.38, 24.93], [7.57, 5.58, 24.81], [6.44, 3.93, 23.16], [0.65, 4.15, 23.02], [6.76, 6.41, 22.39], [5.11, 8.01, 21.34], [6.34, 4.02, 20.41], [4.1, 6.17, 19.86], [6.61, 6.53, 19.82]], "relaxed_positions_A": [[0.95, 0.86, 7.06], [4.2, 2.94, 7.37], [3.05, 0.89, 8.21], [0.93, 4.16, 9.3], [2.98, 3.0, 9.33], [1.02, 1.04, 11.35], [4.1, 3.1, 11.38], [3.09, 0.99, 12.42], [0.95, 4.12, 13.42], [3.03, 3.06, 13.5], [1.04, 1.04, 15.62], [4.18, 3.12, 15.57], [3.19, 1.04, 16.74], [0.85, 8.34, 17.75], [3.19, 3.18, 17.67], [0.9, 5.05, 7.06], [4.15, 7.13, 7.37], [3.0, 5.08, 8.21], [0.88, 8.35, 9.3], [2.93, 7.19, 9.33], [0.97, 5.23, 11.35], [4.05, 7.29, 11.38], [3.04, 5.18, 12.42], [0.9, 8.37, 13.48], [2.99, 7.28, 13.49], [1.01, 5.25, 15.43], [4.09, 7.34, 15.59], [3.08, 5.22, 16.55], [1.01, 4.07, 17.49], [2.9, 7.29, 17.6], [5.14, 0.86, 7.06], [0.01, 2.94, 7.37], [7.24, 0.89, 8.21], [5.12, 4.16, 9.3], [7.17, 3.0, 9.33], [5.21, 1.04, 11.35], [8.29, 3.1, 11.38], [7.28, 0.99, 12.42], [5.13, 4.15, 13.44], [7.19, 3.06, 13.47], [5.25, 1.03, 15.59], [8.29, 3.06, 15.5], [7.15, 0.95, 16.97], [4.96, 8.19, 18.54], [7.26, 3.2, 17.6], [5.09, 5.05, 7.06], [-0.04, 7.13, 7.37], [7.19, 5.08, 8.21], [5.07, 8.35, 9.3], [7.12, 7.19, 9.33], [5.16, 5.23, 11.35], [8.24, 7.29, 11.38], [7.23, 5.18, 12.42], [5.09, 8.36, 13.48], [7.18, 7.28, 13.5], [5.17, 5.27, 15.5], [8.27, 7.34, 15.56], [7.29, 5.19, 16.44], [5.23, 4.38, 17.77], [7.21, 7.11, 17.67], [2.8, 4.8, 33.17], [2.58, 2.26, 33.3], [5.91, 1.73, 32.79], [4.31, 3.31, 31.7], [2.65, 4.95, 30.69], [3.22, 1.63, 30.13], [5.8, 1.84, 29.98], [4.68, 0.18, 28.31], [1.65, 3.17, 28.19], [4.97, 2.66, 27.54], [3.35, 4.28, 26.58], [4.57, 0.32, 25.62], [2.27, 2.6, 24.97], [4.87, 2.79, 24.85], [3.75, 1.11, 23.18], [6.31, 1.33, 23.05], [4.03, 3.56, 22.41], [2.37, 5.26, 21.45], [3.58, 1.21, 20.34], [1.24, 3.57, 19.94], [3.92, 3.7, 19.87], [0.04, 2.01, 33.17], [8.1, 7.85, 33.3], [3.05, 7.32, 32.79], [1.55, 0.52, 31.7], [8.27, 2.15, 30.69], [0.36, 7.21, 30.13], [2.94, 7.42, 29.98], [1.82, 5.77, 28.31], [7.27, 0.38, 28.19], [2.12, 8.24, 27.54], [0.58, 1.49, 26.58], [1.71, 5.91, 25.62], [7.79, 8.18, 24.97], [2.01, 8.38, 24.85], [0.9, 6.71, 23.2], [3.48, 6.93, 23.04], [1.27, 0.82, 22.5], [7.97, 2.48, 21.52], [0.76, 6.88, 20.41], [6.96, 0.91, 19.8], [1.07, 0.98, 20.01], [5.57, 7.6, 33.17], [5.34, 5.05, 33.3], [0.29, 4.52, 32.79], [7.07, 6.11, 31.7], [5.41, 7.74, 30.69], [5.98, 4.42, 30.13], [0.18, 4.63, 29.98], [7.44, 2.98, 28.31], [4.41, 5.97, 28.19], [7.73, 5.45, 27.54], [6.11, 7.08, 26.58], [7.33, 3.11, 25.62], [5.03, 5.39, 24.97], [7.63, 5.59, 24.85], [6.51, 3.93, 23.2], [0.72, 4.14, 23.07], [6.81, 6.42, 22.43], [5.16, 8.05, 21.41], [6.38, 4.07, 20.44], [4.1, 6.21, 19.92], [6.61, 6.6, 19.88]], "largest_force_eV_per_A": 0.018}, "run_times": ["structure search with the learned potential PET-MAD and D3 (123 atoms): 301 s on 16 vCPUs (AMD EPYC).", "r²SCAN+rVV10 relaxation of a slab in our DFT code, 3 runs (60 to 123 atoms): 39 to 466 s each on 16 vCPUs (AMD EPYC, Intel Xeon).", "r²SCAN+rVV10 single point of a slab in our DFT code, 3 runs (60 to 123 atoms): 69 to 514 s each on 16 vCPUs (Intel Xeon)."]}